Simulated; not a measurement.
{"formula": "Ti5MoBi2", "space_group": "I4/mmm", "property": "magnetic ground state among collinear orders", "method": {"name": "r²SCAN", "program": "dft", "known_error": "On metals with no moment on V to Ni or in an f shell in our tests, it told rightly whether a magnet has a net moment or is an antiferromagnet in 4 of 7, gave moments to 7 of 18 that have no magnetic order, and made weak magnets' moments several times too large. Its competing phases and elements may have used any of our builds. Put on one zero, their energies agreed within 0.13 meV per atom in nine of ten, but about one magnetic run in fifty ended in another state."}, "notes": ["The values leave out spin–orbit coupling."], "structure": {"cell": {"a": 4.946, "c": 12.002}, "sites": [["Ti", "2a", 0, 0, 0], ["Ti", "8g", 0, 0.5, 0.1158], ["Mo", "2b", 0, 0, 0.5], ["Bi", "4e", 0, 0, 0.2493]], "relaxed_in": "r²SCAN", "starting_structure": "a calculated one from the Alexandria database"}, "values": {"magnetic_order": "none", "kind_of_order_is_decided_in_this_method": true, "net_moment_μB_per_formula_unit": 0.0}, "ground_state": {"method": "r²SCAN", "program": "dft", "energy_above_hull_meV_per_atom": 88}, "notes_on_the_results": {"notes": ["Weak moments appear on a coarse mesh of k-points, but not on the finest."]}}